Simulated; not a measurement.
{"formula": "K3UCl6", "space_group": "P2_1/c", "property": "band gap", "method": {"name": "HSE06, without phonons or spin–orbit coupling", "program": "dft", "known_error": "We have no test on such magnets, and in our tests on four magnetic dioxides of actinides HSE06 missed the measured gap by 0.3 eV on average."}, "notes": ["Spin–orbit coupling, which is left out, splits a partly filled f shell, and may change this gap markedly.", "Coordinates of k are in the reciprocal axes of the conventional cell.", "The remaining notes are on the crystal's structure and ground state.", "The ground state's moments on uranium are the spins alone, without the orbital moments that spin–orbit coupling brings. The real moments on uranium, and their order, may be quite different, or they may vanish.", "r²SCAN+U can choose the wrong magnetic order, or give one to a crystal that really has none."], "caution": "The crystal's structure or ground state is in some doubt; see the notes after the results.", "structure": {"cell": {"a": 7.494, "b": 8.048, "c": 12.875, "beta": 123.13}, "sites": [["K", "2a", 0, 0, 0], ["K", "4e", 0.2096, 0.0772, 0.7395], ["U", "2d", 0.5, 0, 0.5], ["Cl", "4e", 0.1424, 0.1795, 0.4416], ["Cl", "4e", 0.2464, 0.7161, 0.4173], ["Cl", "4e", 0.4035, 0.0665, 0.2632]], "relaxed_in": "r²SCAN+U (U = 1 eV on uranium)", "starting_structure": "a calculated one from the Alexandria database"}, "values": {"band_gap_eV": 3.13, "gap_type": "direct", "valence_top_at": "Γ", "conduction_bottom_at": "Γ", "least_direct_gap_eV": 3.13, "band_gap_with_spin_orbit_eV": null, "sizes_of_the_largest_moments_within_atomic_spheres_μB": {"U": 2.72}}, "ground_state": {"method": "r²SCAN+U", "program": "dft", "energy_above_hull_meV_per_atom": 25, "band_gap_eV": 2.66, "band_gap_with_spin_orbit_eV": 2.41, "magnetic_order": "ferromagnetic", "kind_of_order_is_decided_in_this_method": false}, "notes_on_the_results": {"notes": ["Both edges belong to the majority spin.", "The valence bands are as high at the zone-boundary point k = (0.5, 0, 0), to within 0.01 eV.", "HSE06 with spin–orbit coupling isn't set up here for magnets. The change that the coupling makes in r²SCAN+U would leave a gap of 2.88 eV, but what it does to this partly filled shell there needn't hold in HSE06.", "The remaining notes are on the crystal's structure and ground state.", "The magnetic order is undecided, since the lowest states are too close to rank with confidence. The spins lie 7.5 Å or more apart and hardly couple, so they would be paramagnetic at all but the lowest temperatures."]}, "run_times": {"this_property": ["HSE06 single point with band energies, 2 runs (20 atoms, 12 k-points, bands at 7 k-points, spin-polarised): 9.8 to 12 min each on 32 vCPUs (Intel Xeon).", "PBEsol+U single point, 2 runs (20 atoms, 4 k-points, spin-polarised): 30 s to 4.6 min each on 4 vCPUs (Intel Xeon).", "PBEsol+U search for the lowest filling of the orbitals (20 atoms, 4 k-points, spin-polarised, light settings): 4.6 min on 4 vCPUs (Intel Xeon).", "Together these used 12 vCPU-hours."]}}